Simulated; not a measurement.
{"formula": "Ca3Co2Si4O14", "space_group": "Cm", "property": "spontaneous polarisation and its reversal", "method": {"name": "r²SCAN+U (U = 2.3 eV on Co), by the Berry phase along a path from a relaxed non-polar structure, at 0 K", "program": "The DFT code, with our own scripts for that structure, the path, the branch and the barrier", "known_error": "In our tests on 22 ferroelectric phases, the polarisation at 0 K was typically 28% from the one measured at finite temperature and usually too high, by half or more in all five with barriers under 5 meV per atom. At worst it was 6.6 times the measured one in SrBi₂Ta₂O₉ and 3.5 times in Sn₂P₂S₆, or 1.9 and 2.3 times other published values, which we took up only after seeing those misses. No measurement tests the barrier or the field."}, "notes": ["The polarisation by this route is the change from the reference, a non-polar structure halfway to the reversed crystal, on the one branch that the Berry phase follows over 10 points of a path from there to the crystal, which are interpolated and not relaxed. It is the charge that this route carries, and one that moves other atoms, or turns whole molecules, can give another size or the opposite sign.", "The components add as vectors along the cell's oblique axes, and so aren't projections.", "References were sought only in the crystal's primitive cell. An antipolar order that needs a larger cell wasn't tried, and could lie far lower, even below the crystal.", "The remaining notes are on the crystal's structure and ground state.", "In our tests on oxides, the gap in r²SCAN with a U missed measured ones by 0.5 eV on average, and was about as often too wide as too narrow.", "r²SCAN+U can choose the wrong magnetic order, or give one to a crystal that really has none."], "caution": "Some of these results are doubtful; see the notes after them.", "structure": {"cell": {"a": 11.139, "b": 10.932, "c": 5.07, "beta": 91.44}, "sites": [["Ca", "2a", 0, 0, 0], ["Ca", "4b", 0.1466, 0.3336, 0.9909], ["Co", "4b", 0.3988, 0.2514, 0.4978], ["Si", "2a", 0.5244, 0, 0.4621], ["Si", "2a", 0.7985, 0, 0.4302], ["Si", "4b", 0.1442, 0.1414, 0.5393], ["O", "2a", 0.1556, 0, 0.6465], ["O", "2a", 0.5484, 0, 0.7717], ["O", "2a", 0.6579, 0, 0.3141], ["O", "2a", 0.8147, 0, 0.7412], ["O", "4b", 0.0292, 0.1932, 0.7087], ["O", "4b", 0.1238, 0.1521, 0.2301], ["O", "4b", 0.2558, 0.2215, 0.6645], ["O", "4b", 0.353, 0.3813, 0.2746], ["O", "4b", 0.4645, 0.1217, 0.33]], "relaxed_in": "r²SCAN+U (U = 2.3 eV on Co)", "starting_structure": "a calculated one from the Materials Project"}, "values": {"spontaneous_polarisation_μC_per_cm2": null, "switching_barrier_upper_bound_meV_per_atom": 190, "polar_well_depth_upper_bound_meV_per_atom": null, "ideal_switching_field_upper_bound_MV_per_cm": null, "polarisation_by_this_route_μC_per_cm2": 38.6, "its_components_along_the_axes_μC_per_cm2": {"a": 38.6, "c": 0.1}, "quanta_between_branches_μC_per_cm2": {"a": 57.8, "c": 26.3}, "shifts_along_the_polarisation_Å": {"Ca1": -0.03, "Ca2": 0.3, "Co": 0.76, "Si1": -0.17, "Si2": -0.35, "Si3": 0.48, "O1": -0.13, "O2": 0.15, "O3": -0.28, "O4": 0.07, "O5": 0.37, "O6": -0.15, "O7": 0.37, "O8": -0.43, "O9": -0.08}, "reference_band_gap_eV": 1.87, "reference_energy_above_the_crystal_meV_per_atom": null, "reference_structure": {"space_group": "P-1", "cell": {"a": 5.454, "b": 6.886, "c": 7.522, "alpha": 88.42, "beta": 86.99, "gamma": 88.42}, "sites": [["Ca", "1a", 0, 0, 0], ["Ca", "2i", 0.0164, 0.7542, 0.402], ["Co", "2i", 0.3726, 0.2753, 0.2545], ["Si", "1f", 0.5, 0, 0.5], ["Si", "1h", 0.5, 0.5, 0.5], ["Si", "2i", 0.4673, 0.2449, 0.8374], ["O", "2i", 0.2211, 0.4511, 0.4153], ["O", "2i", 0.2327, 0.0599, 0.3954], ["O", "2i", 0.2472, 0.7775, 0.1305], ["O", "2i", 0.3003, 0.2387, 0.0265], ["O", "2i", 0.3464, 0.0701, 0.7239], ["O", "2i", 0.3906, 0.4455, 0.7266], ["O", "2i", 0.3997, 0.754, 0.5473]]}}, "ground_state": {"method": "r²SCAN+U", "program": "dft", "energy_above_hull_meV_per_atom": 81, "magnetic_order": "antiferromagnetic"}, "notes_on_the_results": {"notes": ["Those differ slightly, which adds to the error of any difference between the runs, and can by itself fail a check.", "The polarisation is given as this route's and not as the crystal's, since the route carries so little charge for its barrier that a field is unlikely to drive it.", "Relaxed with its symmetry held, the reference came out 120 meV per atom above the crystal. It is given with its own axes, origin and order of sites.", "The shifts of the crystal's sites run from the reference to the crystal, and are measured from the mean of the O atoms. The largest shift in any direction is 1.45 Å, of Co.", "The path has a hump, 54% of the way from the crystal to the reference. It may be far smaller or absent on a better path, and another route could be easier. Without the hump, the barrier would be the reference's own height.", "The ideal field, which is too unsure to be given as a value, came out as at most 209 MV/cm, from the path's steepest slope of the energy against the polarisation, with the whole crystal turning over at once. Real crystals switch at far lower fields, by moving the walls between domains, if they don't break down first.", "The path has a gap at every point that was calculated.", "With a U this crystal's electrons have several states, which weren't searched again in the reference. That could therefore lie lower, so its energy, the well's depth and the field aren't given as values. Where a reference slides back into the crystal, it is relaxed again from a symmetric filling of the orbitals, which can leave it tens of meV per atom too high."]}, "run_times": {"this_property": ["r²SCAN+U relaxation, 2 runs (23 atoms, 36 k-points, spin-polarised): 25 s (2 steps) and 62 s (12 steps) on 16 vCPUs (AMD EPYC).", "r²SCAN+U single point (23 atoms, 144 k-points, spin-polarised): 49 s on 16 vCPUs (AMD EPYC).", "r²SCAN+U single point with band energies, 2 runs (23 atoms, 144 k-points, spin-polarised): 57 s (bands at 32 k-points) and 74 s (bands at 125 k-points) on 16 vCPUs (AMD EPYC).", "r²SCAN+U single point with Berry-phase polarisation, 8 runs (23 atoms, 80 k-points, spin-polarised): 28 to 58 s each on 16 vCPUs (AMD EPYC), summing to 5.3 min.", "r²SCAN+U single point with Berry-phase polarisation, 4 runs (23 atoms, 80 k-points, spin-polarised): 2.4 to 2.9 min each on 16 vCPUs (AMD EPYC), summing to 10 min.", "Together these used 5.3 vCPU-hours."]}}